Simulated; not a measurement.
{"formula": "LaAsO3", "space_group": "P2_1/m", "property": "surface energy and band edges", "of": {"face": "(1 0 -1)", "termination": "As, with 2 O at 0.32 Å beneath it as cut"}, "method": {"name": "r²SCAN on a slab, with HSE06 for the band edges that are marked so", "program": "dft", "known_error": "In our tests on ten faces, ionisation energies were on average 0.4 eV off in HSE06 and 0.8 in r²SCAN, and up to 1.1 and 1.7 too low (MgO), and seven faces' affinities 0.3 and 0.4 eV off on average, and up to 0.9 and 1.2; the surface energy is untested."}, "notes": ["The cut breaks 11.4 La–O (2.56 Å) and 5.7 La–As (3.27 Å) bonds per nm², for the two new faces together.", "The slab is bare and stoichiometric. A learned potential (PET-OMat) chose its cut and starting positions, from which r²SCAN relaxed it, with its middle held. A reconstruction may have been missed.", "The remaining notes are on the crystal's structure and ground state.", "The gap in r²SCAN is typically 20 to 30% too narrow, by our tests."], "structure": {"cell": {"a": 4.444, "b": 5.321, "c": 6.231, "beta": 105.59}, "sites": [["La", "2e", 0.1629, 0.25, 0.2966], ["As", "2e", 0.4223, 0.25, 0.8532], ["O", "2e", 0.8272, 0.25, 0.8797], ["O", "4f", 0.3071, 0.0031, 0.6581]], "relaxed_in": "r²SCAN", "starting_structure": "a calculated one from the Materials Project", "slab": {"atoms": 50, "thickness_A": 20.2, "surface_cell": {"a": 5.32, "b": 6.61, "gamma": 90.0}}}, "values": {"surface_energy_J_per_m2": 0.56, "ionisation_energy_eV": 5.76, "electron_affinity_eV": 2.58, "ionisation_energy_hse06_eV": 6.29, "electron_affinity_hse06_eV": 2.31, "gap_at_face_eV": 3.18, "tensile_surface_stress_averaged_over_directions_N_per_m": 0.3, "outer_atoms_move_out_from_slab_middle_A": {"As": 0.2}}, "ground_state": {"method": "r²SCAN", "program": "dft", "energy_above_hull_meV_per_atom": 0, "magnetic_order": "none"}, "run_times": {"this_property": ["The learned potential PET-OMat, first guess at the structure, which DFT may not use (10 atoms): 16 s on 4 vCPUs (AMD EPYC).", "The learned potential PET-OMat, screening and relaxations of candidate slabs, 3 runs (at most 128 atoms): from 85 s (1 face) to 7.3 min (15 faces) on 16 vCPUs (AMD EPYC), summing to 10 min.", "r²SCAN relaxation in a fixed cell, 6 runs (cell with vacuum): from 22 s (40 atoms, 9 k-points, 6 steps) to 94 s (60 atoms, 9 k-points, 11 steps) on 16 vCPUs (AMD EPYC), summing to 4.7 min.", "r²SCAN single point, 6 runs (cell with vacuum): from 14 s (40 atoms, 12 k-points) to 52 s (80 atoms, 9 k-points) on 16 vCPUs (AMD EPYC), summing to 2.5 min.", "r²SCAN single point, 6 runs: from 10 s (10 atoms, 96 k-points) to 40 s (30 atoms, 16 k-points, cell with vacuum) on 4 vCPUs (AMD EPYC), summing to 2.0 min.", "r²SCAN single point with band energies, 3 runs (cell with vacuum): from 41 s (50 atoms, 16 k-points, bands at 22 k-points) to 2.5 min (80 atoms, 9 k-points, bands at 20 k-points) on 16 vCPUs (AMD EPYC), summing to 4.1 min.", "r²SCAN single point with band energies, 2 runs (10 atoms, bands at 1 k-point): 7 s (36 k-points) and 8 s (48 k-points) on 4 vCPUs (AMD EPYC).", "HSE06 single point with band energies (10 atoms, 36 k-points, bands at 3 k-points): 12 s on 16 vCPUs (AMD EPYC).", "HSE06 single point, 3 runs (cell with vacuum): from 6.0 min (30 atoms, 6 k-points) to 24 min (60 atoms, 4 k-points) on 16 vCPUs (AMD EPYC), summing to 43 min.", "Together these used 17 vCPU-hours.", "These runs were for 3 cuts of its faces together."]}}